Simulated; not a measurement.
{"formula": "C16H21AlClN", "space_group": "P-1", "property": "refractive index and optical absorption", "method": {"name": "r²SCAN+rVV10 by independent particles, moved to HSE06's gap, without excitons, local fields, phonons or spin–orbit coupling", "program": "dft", "known_error": "In our tests on three crystals of molecules or rare-gas atoms the refractive index was 6 to 9% too high, partly because their relaxed cells are denser than the measured ones."}, "notes": ["Local fields, which are strong in a molecule or a molecular ion, would lower the index most along its bonds, and can halve the birefringence.", "The onsets rest on HSE06's gap, which is too narrow in such crystals, and leave out excitons, which lower a real edge and so take back much of that error, or reverse it. In our two tests, that gap lay 0.3 and 0.4 eV above the measured edge of absorption.", "Coordinates of k are in the reciprocal axes of the conventional cell.", "The remaining notes are on the crystal's structure and ground state.", "In a crystal of molecules, the gap in r²SCAN+rVV10 was typically 35 to 45% narrower than by G₀W₀ in our tests."], "values": {"refractive_index_at_long_wavelengths": 1.71, "electronic_permittivity": 2.92, "refractive_index_at_589_nm": 1.74, "refractive_index_at_589_nm_by_polarisation": {"at 52° from c": 1.64, "at 35° from b": 1.78, "at 38° from c": 1.81}, "birefringence_at_long_wavelengths": 0.158, "birefringence_at_589_nm": 0.176, "abbe_number": 29, "onset_of_direct_absorption_at_1_per_μm_eV": 5.25, "onset_above_band_gap_eV": 0.13, "onset_of_direct_absorption_at_10_per_μm_eV": 5.3, "direct_absorption_at_589_nm_per_μm": 0, "efficiency_of_an_ideal_solar_cell_0.5_μm_thick_by_direct_absorption_percent": 0.0}, "structure": {"cell": {"a": 9.607, "b": 9.367, "c": 9.821, "alpha": 92.72, "beta": 113.38, "gamma": 108.58}, "sites": [["N", "2i", 0.2238, 0.2819, 0.3772], ["H", "2i", 0.0108, 0.1877, 0.1701], ["H", "2i", 0.051, 0.3839, 0.9447], ["H", "2i", 0.0352, 0.0649, 0.3008], ["H", "2i", 0.093, 0.2826, 0.505], ["H", "2i", 0.1668, 0.5454, 0.2394], ["H", "2i", 0.1217, 0.8653, 0.2514], ["H", "2i", 0.1734, 0.7307, 0.6095], ["H", "2i", 0.17, -0.0399, 0.5182], ["H", "2i", 0.2401, 0.4613, 0.5238], ["H", "2i", 0.2437, 0.2741, 0.0765], ["H", "2i", 0.1855, 0.1046, 0.6514], ["H", "2i", 0.2492, 0.752, 0.1221], ["H", "2i", 0.2865, 0.3606, 0.3327], ["H", "2i", 0.3303, 0.4826, 0.9586], ["H", "2i", 0.333, 0.0193, 0.6996], ["H", "2i", 0.3689, 0.1613, 0.9468], ["H", "2i", 0.371, 0.8987, 0.9695], ["H", "2i", 0.3895, 0.6561, 0.7903], ["H", "2i", 0.3433, 0.8021, 0.4359], ["H", "2i", 0.415, 0.7039, 0.5809], ["H", "2i", 0.4987, 0.9062, 0.6153], ["Al", "2i", 0.3895, 0.2197, 0.5397], ["C", "2i", 0.0115, 0.4026, 0.3279], ["C", "2i", 0.0446, 0.5007, 0.2328], ["C", "2i", 0.0781, 0.4588, 0.8705], ["C", "2i", 0.0996, 0.1481, 0.2515], ["C", "2i", 0.1432, 0.3596, 0.4421], ["C", "2i", 0.1458, 0.6538, 0.6823], ["C", "2i", 0.1758, 0.0777, 0.1741], ["C", "2i", 0.1767, 0.9304, 0.1853], ["C", "2i", 0.2345, 0.5141, 0.8785], ["C", "2i", 0.2454, 0.1598, 0.0874], ["C", "2i", 0.2478, 0.8665, 0.1127], ["C", "2i", 0.268, 0.6121, 0.7844], ["C", "2i", 0.2562, 0.061, 0.6079], ["C", "2i", 0.3163, 0.0966, 0.0147], ["C", "2i", 0.318, 0.9497, 0.0277], ["C", "2i", 0.4531, 0.8023, 0.5307], ["Cl", "2i", 0.4777, 0.5665, 0.2834]], "relaxed_in": "r²SCAN+rVV10", "starting_structure": "a measured one from the Crystallography Open Database"}, "ground_state": {"method": "r²SCAN+rVV10", "program": "dft", "energy_above_hull_meV_per_atom": 152, "magnetic_order": "none"}, "notes_on_the_results": {"notes": ["Every transition is moved up by 0.84 eV, which makes the least direct gap 5.25 eV, as in HSE06. The band gap in HSE06 is 5.13 eV, and without phonons nothing is absorbed between the two.", "The transition across r²SCAN+rVV10's least direct gap, at the zone-boundary point k = (0.5, 0, 0), is forbidden or nearly so: its Kane energy 2|p|²/m is under 0.01 eV. The first transition at that point whose mean Kane energy is 1 eV or more lies 0.33 eV higher. But absorption is strong just above that gap, so the transition across the least direct gap doesn't describe the edge.", "The polarisations' onsets lie close together: their spread, from where one reaches 1 per μm to where all do, is 0.03 eV.", "Up to 12 eV, the mean ε₂, smoothed by 0.1 eV, has a peak of 5.3 at 5.9 eV.", "The remaining notes are on the crystal's structure and ground state.", "Its volume ends 8% smaller than in the measured structure from which it began. The calculation leaves out thermal and zero-point expansion."]}, "run_times": {"this_property": ["HSE06 single point with band energies (80 atoms, 8 k-points, bands at 5 k-points): 59 s on 32 vCPUs (Intel Xeon).", "r²SCAN+rVV10 single point with independent-particle optics (80 atoms, 3×3×3 k-mesh, 287 bands, k·p interpolation between the k-points): 97 s on 16 vCPUs (Intel Xeon).", "r²SCAN+rVV10 single point with independent-particle optics (80 atoms, 3×3×3 k-mesh, 1 k-point for the optics, 118 empty bands): 60 s on 16 vCPUs (Intel Xeon).", "Together these used 73 vCPU-minutes."]}}